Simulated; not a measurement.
{"step": "CH2CH* → CH2C* + H*", "face": "Ru(10-11)", "about": "Part of a network of reactions for the thermal atomic layer deposition of Ru on itself. The slab was cut from the crystal at rev-vdW-DF2's lattice (a = 2.711, c = 4.276 Å), and is 6.5 Å thick, with its lowest 50% of atoms held. In rev-vdW-DF2 its surface energy is 10% above that of the lowest face that was tried, (0001). In rev-vdW-DF2's tests of this slab with Cl, CO and an adatom, a finer k-mesh than the energies' moved an energy of adsorption by up to 0.02 eV (1.0%), a wider cell (where the site was the same) by 0.008 eV (0.4%), and more held layers by 0.09 eV (4.8%), where the percentages are of those energies' mean size.", "method": "Plane-wave PAW DFT in our DFT code. rev-vdW-DF2 made the structures and vibrations, from starts that learned potentials proposed, and r²SCAN+rVV10, optB88-vdW and RPBE are single points on those structures. optB88-vdW is close kin to rev-vdW-DF2, so their agreement shows little, and RPBE has no dispersion, so it binds large fragments too weakly. A star marks what is adsorbed. Each fragment is alone in its cell on a clean face, where a film that grows is crowded and rough. Energies are electronic, with no zero-point energy unless they say so. The slab is Ru56, with its lowest 28 atoms held, in a cell of 0.93 nm² by 22.5 Å, with a dipole correction. Its k-mesh is 2×2 shifted for structures and 3×3 for energies, which are extrapolated from a Gaussian smearing of 0.2 eV. Each energy had a search for lower electronic states. rev-vdW-DF2's also tested for a magnet, and the other methods have spin only where it found one. Wavenumbers are with the slab held still, so by the reduced mass the stretch of a bond to one of its atoms is too low, by up to about half where that atom is much the lighter. Reactants and products are each at their lowest found, and apart, from runs that aren't among those timed here. Atoms count as bonded within 1.22 times the sum of their covalent radii plus 0.1 Å, and hollows of different stacking aren't told apart.", "search": "The learned potential PET-MAD began 18 scans and 40 guesses with the bonds half made, and refined the lowest, which it also tried at 24 other places. Another learned potential climbed from 32 copies of the lowest tops. DFT tried 3 of the lowest paths, and a lower one may exist. Moves between sites and conformers are taken to be faster than the step. One calculator jumped between all these structures, which is the likely cause of any warning on its trajectory's energy.", "known_errors": ["Against 15 barriers of small molecules on Ru, Rh, Ir and NiAl, derived from measurements (three are those of functionals that match molecular beams, one of them RPBE), the mean absolute error was 0.41 eV (46% of the mean size) in rev-vdW-DF2, 0.50 (55%) in r²SCAN+rVV10, 0.35 (39%) in optB88-vdW and 0.16 (18%) in RPBE. On average rev-vdW-DF2 put the 7 from the gas 0.56 eV (77%) too low, the 5 splittings on the surface 0.29 eV (31%) too low and the 3 recombinations 0.28 eV (22%) too high. In rev-vdW-DF2, 29 differences between them of over 0.2 eV (0.87 on average) were 58% off, and 86% had the right sign. So rev-vdW-DF2 missed our pass mark (0.2 eV and 25%, with differences under 50% off and 85% right in sign). RPBE met it. Trends between faces are barely tested. No measured case had a halogen, a precursor or a large ligand, or was on Mo or a silicide.", "A random 162 steps were searched again on PET-MAD alone, about three times as hard and from another seed. In rev-vdW-DF2 its top was over 0.1 eV lower (about 14% of a typical barrier) in 24, and that much higher in 11. Only 10 of the lower ones were converged saddles that lead to the products, and those were at most 0.5 eV lower.", "As a test of the program alone, VASP made r²SCAN+rVV10 single points on the same structures for 1099 steps of smaller fragments without spin. Its barriers differed from our DFT code's by a mean 0.004 eV (0.6% of their mean size), and by at most 0.03."], "outcome": "The top is a saddle that was converged on DFT's forces, with a negative curvature along its mode. DFT relaxations from its two sides gave the structures before and after it. Those could stop at 0.05 eV/Å, so either may be a shelf and no true minimum.", "top_above_the_reactants_eV": {"rev-vdW-DF2": 0.16, "r²SCAN+rVV10": 0.16, "optB88-vdW": 0.19, "RPBE": 0.17, "range": "0.03 eV, 18% of their mean size (0.03 eV without RPBE)"}, "reaction_energy_eV": {"rev-vdW-DF2": -0.63, "r²SCAN+rVV10": -0.71, "optB88-vdW": -0.56, "RPBE": -0.53, "range": "0.18 eV, 30% of their mean size (0.15 eV without RPBE)", "signs": "agree"}, "rates": {"about": "By transition-state theory, at kT/h over the highest in free energy of the top and the two sides, with no tunnelling, diffusion or count of equivalent paths. Where two fragments meet, a constant is per site, and is to be multiplied by both coverages. The adsorbate's atoms vibrate harmonically on a rigid slab, with imaginary modes and those under 50 cm⁻¹ raised to that, which understates the entropy of what is loosely bound.", "°C": [200, 300, 400], "forward": {"rev-vdW-DF2_zero_point_change_to_the_top_eV": -0.1, "rev-vdW-DF2_prefactor_over_the_top_at_300_°C_per_s": "8.9e+12", "log10_rate_constant_per_s": {"rev-vdW-DF2": [12.2, 12.4, 12.5], "r²SCAN+rVV10": [12.2, 12.4, 12.5], "optB88-vdW": [11.9, 12.2, 12.3], "RPBE": [12.1, 12.3, 12.5], "range": [0.3, 0.2, 0.2], "range_without_RPBE": [0.3, 0.2, 0.2]}}, "backward": {"rev-vdW-DF2_zero_point_change_to_the_top_eV": 0.0, "rev-vdW-DF2_prefactor_over_the_top_at_300_°C_per_s": "8.8e+12", "log10_rate_constant_per_s": {"rev-vdW-DF2": [4.4, 5.9, 7.0], "r²SCAN+rVV10": [3.6, 5.3, 6.4], "optB88-vdW": [4.9, 6.3, 7.4], "RPBE": [5.4, 6.7, 7.7], "range": [1.8, 1.4, 1.3], "range_without_RPBE": [1.3, 1.0, 1.0]}}}, "in_rev-vdW-DF2": {"apart": {"CH2CH*": "C to 3 Ru; H to 1 Ru; C to 1 Ru", "CH2C*": "C to 4 Ru; C to 1 Ru", "H*": "H to 3 Ru"}, "along_the_path": {"before": {"eV_against_the_top_on_the_structures_mesh": -0.13, "parting_C1–H2_Å": 1.2, "bonded": "C to 3 Ru; H to 1 Ru; C to 1 Ru"}, "top": {"eV_against_the_top_on_the_structures_mesh": 0.0, "parting_C1–H2_Å": 1.56, "bonded": "C to 3 Ru; H to 1 Ru; C to 1 Ru"}, "after": {"eV_against_the_top_on_the_structures_mesh": -0.57, "parting_C1–H2_Å": 2.62, "bonded": "C to 3 Ru; H to 2 Ru; C to 1 Ru"}}, "at_the_top": {"bonds_to_the_slab_Å": {"C1–Ru(s)": [2.0, 2.08, 2.12], "H2–Ru(s)": [1.67], "C3–Ru(s)": [2.27]}, "own_bonds_Å": {"C1–C3": 1.41, "C3–H4": 1.09, "C3–H5": 1.09}, "bader_charge_e": -0.48, "bader_charges_e": {"C1": -0.44, "H2": -0.04, "C3": -0.11, "H4": 0.06, "H5": 0.05}, "work_function_eV": {"clean": 5.2, "with_it": 4.89}, "d_band_centre_of_the_bonded_atoms_when_clean_eV": -1.38, "largest_move_of_a_slab_atom_Å": 0.12, "wavenumbers_cm-1": "765i 172 231 347 362 476 549 638 857 982 1261 1417 1826 3009 3094", "structure_Å": "C1 0.00 0.00 1.31; H2 -1.55 0.03 1.45; C3 0.46 0.94 2.24; H4 1.42 0.78 2.74; H5 -0.23 1.62 2.75; Ru(s) -1.41 0.08 -0.21; Ru(s) 0.88 1.49 0.08; Ru(s) 0.83 -1.32 0.07"}}, "run_times": ["a search for a fragment's poses with the learned potential PET-MAD (61 atoms): 142 s on 16 vCPUs (Intel Xeon).", "a search for a step's saddles with the learned potential PET-MAD (61 atoms): 353 s on 16 vCPUs (AMD EPYC).", "rev-vdW-DF2 search for a saddle and its ends in our DFT code, with the learned potential PET-MAD choosing the steps (61 atoms): 617 s on 16 vCPUs (Intel Xeon).", "rev-vdW-DF2 relaxation of a slab in our DFT code (56 atoms): 27 s on 16 vCPUs (AMD EPYC).", "rev-vdW-DF2 single point on a slab in our DFT code, with a search for lower electronic states, 3 runs (56 to 61 atoms): 19 to 232 s each on 16 vCPUs (AMD EPYC).", "r²SCAN+rVV10 single point on a slab in our DFT code, with a search for lower electronic states, 2 runs (56 to 61 atoms): 104 to 134 s each on 16 vCPUs (AMD EPYC).", "optB88-vdW single point on a slab in our DFT code, with a search for lower electronic states, 2 runs (56 to 61 atoms): 45 to 84 s each on 16 vCPUs (AMD EPYC, Intel Xeon).", "RPBE single point on a slab in our DFT code, with a search for lower electronic states, 2 runs (56 to 61 atoms): 65 to 100 s each on 16 vCPUs (Intel Xeon).", "searches for saddles and their ends with a learned potential, and not DFT (61 atoms): 14 s on one shared H100.", "rev-vdW-DF2 force constants of an adsorbate by finite differences in our DFT code (61 atoms): 296 s on 16 vCPUs (AMD EPYC)."]}